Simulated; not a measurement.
{"title": "On chlorinated monoclinic HfO₂(-111), with 9.2 Cl per nm², one Hf atom takes 2 NMe₂ in exchange for the surface's halide", "sort": "ligand exchange", "process": "A model of a step in thermal atomic layer etching. Materials and reagents are varied systematically, so this pair needn't be a known or workable etch.", "surface": "chlorinated monoclinic HfO₂(-111), with 9.2 Cl per nm². The reacting atom is one of the top Hf atoms, chosen for its bonds to Cl. As prepared it has 4 O and 3 Cl as neighbours, of which no Cl is terminal. But the starting surface here is a rebuilt form that a search found, 0.76 eV below the prepared one in r²SCAN+rVV10, in which the Hf atom has already come out onto the surface, 3.2 Å from its site, and has 5 Cl and 1 O as neighbours. Some O and Cl have also changed sites.", "notation": "Each energy is that of its equation's right side less the left, so it's negative where energy is released. What isn't in square brackets is a gas. NMe₂ is dimethylamide.", "series": [{"series": "On chlorides, heavier halides and chlorinated surfaces, a metal atom takes 2 NMe₂ in exchange for the surface's halide", "what_changes": "the surface", "here": "chlorinated monoclinic HfO₂(-111), with 9.2 Cl per nm²"}, {"series": "On surfaces of HfO₂ that end in a halide, a metal atom takes 2 NMe₂ in exchange for the surface's halide", "what_changes": "the face or the site", "here": "chlorinated monoclinic HfO₂(-111), with 9.2 Cl per nm²"}, {"series": "On chlorinated monoclinic HfO₂(-111), with 9.2 Cl per nm², one Hf atom takes 2 of an anionic ligand in exchange for the surface's halide", "what_changes": "the ligand", "here": "NMe₂"}, {"series": "On chlorinated monoclinic HfO₂(-111), with 9.2 Cl per nm², one Hf atom takes one NMe₂ after another", "what_changes": "their number", "here": 2}], "method": {"slab": "The slab was cut from the bulk crystal, with 3 trilayers, of which the lowest is held. Some of the top layer's O were each exchanged for two Cl, at places that were sought with the learned potential PET-MAD and ranked in r²SCAN+rVV10. Its back has the same ending, which is held too. For this record DFT relaxed all but the 42 held atoms of the slab's 120 (Hf₃₆O₆₀Cl₂₄), in a periodic cell of 11.87 by 12.09 Å at 114° (1.31 nm²) that is 30 Å high.", "dft": "Plane-wave PAW DFT in our DFT code, with a cutoff of 570 eV (around which the plane waves fade out), the Γ point alone, Gaussian smearing of 0.02 eV and a dipole correction. Each gas is one molecule in a box, at the same cutoff. Structures were converged on r²SCAN+rVV10's own forces, to 0.03 eV/Å unless a doubt says otherwise, by our optimiser, in which a learned potential only chooses the next point. Each energy is then a single point with a search for lower electronic states, magnetic ones included. The values in HSE06-D3(BJ), rev-vdW-DF2, RPBE and ωB97M-V are such single points on r²SCAN+rVV10's structures, and not those methods' own minima or saddles. RPBE has no dispersion term, so can put a state that dispersion binds, as it does a large adsorbed molecule, far too high.", "search": "Each changed surface was searched with the potential PET-MAD-S 1.6, learned from r²SCAN without spin, with D3(BJ) added, in 288 to 528 relaxations from random starts, short hot dynamics, ligands placed anew and hops of anions. Only forms in which every ligand is whole and bonded to the reacting atom, and no other metal atom has moved by over 1.6 Å, were counted. Those counts include a deeper search, from new starts and with more moves of anions, for the starting surface, the surface with 1 NMe₂ on its Hf atom and 1 Cl fewer, the surface with 2 NMe₂ on its Hf atom and 2 Cl fewer and the surface without its Hf atom and 4 Cl. The prepared surface stays the start unless DFT puts another form over 0.1 eV lower. The vacancy was also searched without the limit on moves, which gained 0.1 eV at most. More starts were then made from these states' forms and their relatives' (with other ligands, or more or fewer, on this slab or a like one), and most were first relaxed and ranked with a second learned potential. Such a start led DFT to the given form of [the starting surface], [the surface with 1 NMe₂ on its Hf atom and 1 Cl fewer] and [the surface with 2 NMe₂ on its Hf atom and 2 Cl fewer]. This record's counts and times leave out that ranking, and the starts that weren't kept. Molecules' shapes and spins were searched with the learned potential OrbMol-v2. DFT relaxed the lowest one or few of each, and its own lowest is given. A lower form may exist."}, "known_errors": ["This sort missed our check against the temperatures at which chlorosilanes and TiCl₄ begin to etch fluoride powders, which tests only an order. Over 17 cases, the energy of an atom's whole removal from one flat face in r²SCAN+rVV10 put 28 of 38 like pairs (74%) in the measured order, where the mark was 75% and chance gives 50%. Those cases rest on seven slabs, and no other ligand or sort of surface was tested.", "A search with twice the effort and another seed led DFT to a form of one of the changed surfaces over 0.1 eV lower in 11 of 46 repeated cases (by up to 1.33 eV). Those repeats were made without any deeper search. On halides, slabs with 1.5 to 2.1 times the atoms changed 12 cases' energies by 0.076 eV on average (2.1% of their mean size), and by at most 0.22. VASP, on the same structures and where it found the same total moments, changed 26 cases' energies by 0.035 eV on average (1.3% of their mean size), and by at most 0.18. A finer k-mesh changed 24 cases' energies by 0.007 eV on average (0.2% of their mean size), and by at most 0.08.", "With two or more ligands on the atom, one search alone can miss a far lower form. ", "Molecules and crystals passed our check of the changes between like cases, against measured or tabulated enthalpies, which include the vibrations that these energies lack. r²SCAN+rVV10's mean errors, with their shares of the enthalpies' mean size, were 0.17 eV (5%) for 19 sublimations of halides, 0.10 eV (9%) for 13 gaseous dimers and adducts, 0.31 eV (33%) for 9 gas reactions that each exchange two to four F for Cl (half of it from InF₃ alone) and 0.33 eV (35%) for 4 reactions that form gaseous acetylacetonates. In the first two groups its values mostly lie above the enthalpies. On r²SCAN+rVV10's structures the four shares were 4, 8, 50 and 52% in HSE06-D3(BJ); 11, 10, 39 and 46% in rev-vdW-DF2; 43, 42, 41 and 53% in RPBE; 4, 5, 35 and 24% in ωB97M-V.", "Energies are electronic ones, extrapolated to no smearing, with no zero-point, thermal or entropy terms and no spin–orbit coupling. They hold for this slab and coverage, and the slab's size wasn't varied for this case.", "These are differences between minima. No barrier was calculated, nor any decomposition of the ligands, and each gas is the one written molecule, though some would condense or form larger ones."], "doubts": ["Its Cl are crowded, as close as about 3 Å, so taking one off also releases strain."], "values": [{"quantity": "energy to take up the last ligand from its acid", "definition": "[the surface with 1 NMe₂ on its Hf atom and 1 Cl fewer] + HNMe₂ → [the surface with 2 NMe₂ on its Hf atom and 2 Cl fewer] + HCl", "eV": {"r²SCAN+rVV10": 0.92, "HSE06-D3(BJ)": 0.95, "rev-vdW-DF2": 0.87, "RPBE": 1.28, "ωB97M-V": 0.91}, "agreement": "The 4 methods with dispersion agree on the sign, and span 0.08 eV, or 9% of r²SCAN+rVV10's value. RPBE, without dispersion, has the same sign as r²SCAN+rVV10."}, {"quantity": "energy for the atom to leave with its ligands", "definition": "[the surface with 2 NMe₂ on its Hf atom and 2 Cl fewer] → [the surface without its Hf atom and 4 Cl] + HfCl₂(NMe₂)₂", "eV": {"r²SCAN+rVV10": 2.37, "HSE06-D3(BJ)": 2.59, "rev-vdW-DF2": 1.92, "ωB97M-V": 2.65}}, {"quantity": "energy for the atom to leave as its plain halide", "definition": "[the starting surface] → [the surface without its Hf atom and 4 Cl] + HfCl₄", "eV": {"r²SCAN+rVV10": 2.27, "HSE06-D3(BJ)": 2.53, "rev-vdW-DF2": 1.85, "RPBE": 0.02, "ωB97M-V": 2.51}, "agreement": "The 4 methods with dispersion agree on the sign, and span 0.68 eV, or 30% of r²SCAN+rVV10's value."}, {"quantity": "energy of the whole removal from this site", "definition": "[the starting surface] + 2 HNMe₂ → [the surface without its Hf atom and 4 Cl] + HfCl₂(NMe₂)₂ + 2 HCl", "eV": {"r²SCAN+rVV10": 3.91, "HSE06-D3(BJ)": 4.17, "rev-vdW-DF2": 3.37, "RPBE": 1.84, "ωB97M-V": 4.13}, "agreement": "The 4 methods with dispersion agree on the sign, and span 0.80 eV, or 20% of r²SCAN+rVV10's value. RPBE, without dispersion, has the same sign as r²SCAN+rVV10."}], "notes": ["Around the vacancy, 1 of the surface's own O has changed site. That state's energy includes this, on which the methods can differ much."], "states": {"about": "All of these are r²SCAN+rVV10's, unless a key names another method. An atom's number is its place in the cell, and a bonded neighbour is any atom within about 1.3 times the sum of the covalent radii. A slab's gap and edges are those of the whole thin slab at its k-points, surface states and underside included, so they aren't the material's own. Where a molecule has no bound empty level, its LUMO is a state of its box. The dipole is the whole cell's, and is positive where its positive end is on top. Numbers differ from state to state. Positions are those of the reacting atom, its ligands and their bonded neighbours, or of the atoms around a vacancy, with the vacuum along +z.", "each": [{"state": "the starting surface", "formula": "Hf₃₆O₆₀Cl₂₄", "other_starts_relaxed_by_dft_lie_higher_by_eV": [0.72, 0.72, 0.75, 0.76], "bonded_neighbours_Å": {"Hf107": "O104 2.06, Cl109 2.29, Cl110 2.34, Cl120 2.50, Cl114 2.52, Cl116 2.86"}, "bonds_that_tie_it_to_the_surface_Å": {"Hf107": [2.06, 2.5, 2.52, 2.86]}, "bader_charges_e": {"Hf107": 2.5}, "gap_eV": {"r²SCAN+rVV10": 3.55, "HSE06-D3(BJ)": 4.51}, "band_edges_from_the_vacuum_eV": {"r²SCAN+rVV10": {"highest_filled": -7.9, "lowest_empty": -4.36}, "HSE06-D3(BJ)": {"highest_filled": -8.5, "lowest_empty": -4.0}}, "dipole_e_Å": -0.1, "positions_Å": "O104 6.71 9.08 15.71; Hf107 6.29 8.54 17.65; Cl109 7.94 8.76 19.23; Cl110 4.61 7.65 19.00; Cl114 7.03 6.25 16.92; Cl116 3.93 8.69 16.04; Cl120 5.54 10.93 17.63"}, {"state": "the surface with 1 NMe₂ on its Hf atom and 1 Cl fewer", "formula": "Hf₃₆C₂H₆NO₆₀Cl₂₃", "other_starts_relaxed_by_dft_lie_higher_by_eV": [0.64, 0.64, 0.66, 1.64, 1.65, 1.74], "bonded_neighbours_Å": {"Hf107": "N120 1.97, O104 2.11, Cl110 2.36, Cl119 2.52, Cl113 2.55, Cl115 2.88"}, "bonds_that_tie_it_to_the_surface_Å": {"Hf107": [2.11, 2.52, 2.55, 2.88]}, "ligands'_bonds_to_metal_atoms_Å": ["NMe₂: N120–Hf107 1.97"], "rise_from_its_starting_place_Å": 0.04, "bader_charges_e": {"Hf107": 2.48, "N120": -1.25, "sum over the ligands": -0.43}, "gap_eV": {"r²SCAN+rVV10": 2.34, "HSE06-D3(BJ)": 3.28}, "dipole_e_Å": 0.31}, {"state": "the surface with 2 NMe₂ on its Hf atom and 2 Cl fewer", "formula": "Hf₃₆C₄H₁₂N₂O₆₀Cl₂₂", "other_starts_relaxed_by_dft_lie_higher_by_eV": [0.59, 0.76, 0.83, 2.32, 2.32], "bonded_neighbours_Å": {"Hf107": "N119 1.99, N128 2.01, O104 2.17, Cl118 2.54, Cl112 2.56, Cl114 2.89"}, "bonds_that_tie_it_to_the_surface_Å": {"Hf107": [2.17, 2.54, 2.56, 2.89]}, "ligands'_bonds_to_metal_atoms_Å": ["NMe₂: N119–Hf107 1.99", "NMe₂: N128–Hf107 2.01"], "rise_from_its_starting_place_Å": 0.09, "bader_charges_e": {"Hf107": 2.45, "N119": -1.26, "N128": -1.25, "sum over the ligands": -0.99}, "gap_eV": {"r²SCAN+rVV10": 1.9, "HSE06-D3(BJ)": 2.84}, "band_edges_from_the_vacuum_eV": {"r²SCAN+rVV10": {"highest_filled": -5.33, "lowest_empty": -3.43}, "HSE06-D3(BJ)": {"highest_filled": -5.92, "lowest_empty": -3.09}}, "dipole_e_Å": 0.57, "positions_Å": "O104 6.69 9.13 15.70; Hf107 6.23 8.56 17.74; Cl112 7.08 6.28 16.95; Cl114 3.93 8.66 16.00; Cl118 5.44 10.98 17.60; N119 7.54 8.73 19.24; C120 8.95 8.42 19.15; C121 7.17 9.14 20.58; H122 9.57 9.29 19.41; H123 9.21 7.60 19.83; H124 9.23 8.11 18.15; H125 7.44 8.36 21.31; H126 7.71 10.05 20.86; H127 6.10 9.34 20.65; N128 4.68 7.97 18.88; C129 4.97 6.82 19.74; C130 3.30 8.38 19.02; H131 4.36 5.96 19.44; H132 4.74 7.05 20.79; H133 6.02 6.53 19.68; H134 3.05 8.48 20.09; H135 2.60 7.66 18.58; H136 3.14 9.35 18.55"}, {"state": "HNMe₂", "formula": "C₂H₇N", "bonded_neighbours_Å": {"H1": "N2 1.01"}, "bader_charges_e": {"N2": -1.03}}, {"state": "HCl", "formula": "HCl", "bonded_neighbours_Å": {"H1": "Cl2 1.28"}, "bader_charges_e": {"H1": 0.29, "Cl2": -0.29}}, {"state": "the surface without its Hf atom and 4 Cl", "formula": "Hf₃₅O₆₀Cl₂₀", "other_starts_relaxed_by_dft_lie_higher_by_eV": [0.0, 0.5], "bonded_neighbours_Å": {"Cl115": "Hf94 2.48, Hf101 2.60", "O104": "Hf88 1.93, Hf101 1.98", "Hf101": "O104 1.98, O98 1.98, O77 2.00, O93 2.15, O87 2.29, Cl115 2.60", "Hf94": "O99 2.06, O85 2.11, O82 2.12, O93 2.16, O73 2.22, Cl115 2.48, Cl111 2.68", "Cl108": "Hf59 2.53, Hf89 2.55", "Cl109": "Hf95 2.54, Hf100 2.62", "Hf89": "O105 2.04, O80 2.05, O85 2.20, O83 2.25, O71 2.34, Cl114 2.38, Cl108 2.55", "Hf88": "O104 1.93, O84 2.08, O92 2.14, O79 2.20, O72 2.24, O87 2.26, Cl113 2.69"}, "gap_eV": {"r²SCAN+rVV10": 3.48, "HSE06-D3(BJ)": 4.45}, "positions_Å": "Hf88 2.24 9.04 14.48; Hf89 7.80 5.41 14.71; Hf94 8.46 9.37 14.71; Hf101 5.12 10.62 14.81; O104 3.85 9.27 15.52; Cl108 5.81 6.82 13.96; Cl109 3.71 5.14 16.27; Cl115 6.57 9.03 16.29"}, {"state": "HfCl₂(NMe₂)₂", "formula": "HfC₄H₁₂N₂Cl₂", "bonded_neighbours_Å": {"Hf1": "N4 1.99, N13 1.99, Cl2 2.35, Cl3 2.36"}, "bader_charges_e": {"Hf1": 2.38, "Cl2": -0.68, "Cl3": -0.69, "N4": -1.27, "N13": -1.26}, "homo_lumo_gap_eV": {"r²SCAN+rVV10": 4.34, "HSE06-D3(BJ)": 5.32}, "positions_Å": "Hf1 9.17 9.45 9.68; Cl2 10.19 8.70 11.67; Cl3 7.33 10.88 10.03; N4 10.52 10.32 8.50; C5 9.96 10.93 7.30; C6 11.95 10.50 8.63; H7 8.88 10.76 7.24; H8 10.41 10.50 6.40; H9 10.13 12.01 7.29; H10 12.31 10.03 9.54; H11 12.48 10.05 7.78; H12 12.21 11.56 8.66; N13 8.52 7.88 8.65; C14 8.82 7.35 7.34; C15 7.51 7.11 9.36; H16 7.92 7.33 6.70; H17 9.19 6.32 7.41; H18 9.58 7.95 6.85; H19 7.83 6.08 9.51; H20 6.55 7.11 8.81; H21 7.31 7.54 10.35"}, {"state": "HfCl₄", "formula": "HfCl₄", "bonded_neighbours_Å": {"Hf1": "Cl5 2.30, Cl4 2.30, Cl2 2.30, Cl3 2.30"}, "bader_charges_e": {"Hf1": 2.39, "Cl5": -0.6}}]}, "run_times": ["r²SCAN+rVV10 relaxation in our DFT code, with the learned potential PET-MAD choosing the steps, 30 runs (115 to 136 atoms): 49 to 331 s each on 16 vCPUs (AMD EPYC, AMD EPYC 9755, Intel Xeon).", "r²SCAN+rVV10 single point in our DFT code, with a search for lower electronic states, 30 runs (115 to 136 atoms): 109 to 515 s each on 16 vCPUs (AMD EPYC, AMD EPYC 9755, Intel Xeon).", "search for low forms with the learned potential PET-MAD and D3(BJ), 6 runs (115 to 136 atoms): 1,629 to 3,303 s each on 16 vCPUs (AMD EPYC, Intel Xeon).", "search for low forms with the learned potential PET-MAD and D3(BJ), 3 runs (115 to 120 atoms): 1,703 to 2,134 s each on 32 vCPUs (AMD EPYC, Intel Xeon).", "rev-vdW-DF2 single point in our DFT code, with a search for lower electronic states, 5 runs (115 to 136 atoms): 59 to 225 s each on 16 vCPUs (AMD EPYC, AMD EPYC 9755).", "RPBE single point in our DFT code, with a search for lower electronic states, 5 runs (115 to 136 atoms): 42 to 152 s each on 16 vCPUs (AMD EPYC, AMD EPYC 9755).", "HSE06-D3(BJ) single point in our DFT code, with a search for lower electronic states, 3 runs (120 to 136 atoms): 22 to 28 s each on one H100.", "ωB97M-V single point in our DFT code, with a search for lower electronic states, 3 runs (120 to 136 atoms): 63 to 77 s each on one H100.", "search for a molecule's low forms with the learned potential OrbMol-v2, 4 runs (2 to 21 atoms): 9 to 87 s each on 8 vCPUs (AMD EPYC, Intel Xeon).", "r²SCAN+rVV10 relaxation of a molecule in our DFT code, with the learned potential OrbMol-v2 choosing the steps, 4 runs (2 to 21 atoms): 13 to 114 s each on 16 vCPUs (AMD EPYC, Intel Xeon).", "r²SCAN+rVV10 single point of a molecule in our DFT code, with a search for lower electronic states, 3 runs (2 to 10 atoms): 37 to 41 s each on 8 vCPUs (AMD EPYC).", "rev-vdW-DF2 single point of a molecule in our DFT code, with a search for lower electronic states, 3 runs (2 to 10 atoms): 21 to 26 s each on 8 vCPUs (AMD EPYC).", "RPBE single point of a molecule in our DFT code, with a search for lower electronic states, 3 runs (2 to 10 atoms): 9 to 13 s each on 8 vCPUs (AMD EPYC).", "HSE06-D3(BJ) single point of a molecule in our DFT code, with a search for lower electronic states, 2 runs (2 to 10 atoms): 17 to 29 s each on 8 vCPUs (AMD EPYC).", "ωB97M-V single point of a molecule in our DFT code, with a search for lower electronic states, 2 runs (2 to 10 atoms): 60 to 83 s each on 8 vCPUs (AMD EPYC).", "HSE06-D3(BJ) single point in our DFT code, with a search for lower electronic states (115 atoms): 23 s on one H200.", "ωB97M-V single point in our DFT code, with a search for lower electronic states (115 atoms): 60 s on one H200.", "r²SCAN+rVV10 single point of a molecule in our DFT code, with a search for lower electronic states (21 atoms): 68 s on 16 vCPUs (AMD EPYC).", "rev-vdW-DF2 single point of a molecule in our DFT code, with a search for lower electronic states (21 atoms): 40 s on 16 vCPUs (AMD EPYC).", "RPBE single point of a molecule in our DFT code, with a search for lower electronic states (21 atoms): 27 s on 16 vCPUs (AMD EPYC).", "HSE06-D3(BJ) single point of a molecule in our DFT code, with a search for lower electronic states (21 atoms): 76 s on 16 vCPUs (Intel Xeon).", "ωB97M-V single point of a molecule in our DFT code, with a search for lower electronic states (21 atoms): 266 s on 16 vCPUs (Intel Xeon).", "HSE06-D3(BJ) single point of a molecule in our DFT code, with a search for lower electronic states (5 atoms): 12 s on one H100.", "ωB97M-V single point of a molecule in our DFT code, with a search for lower electronic states (5 atoms): 16 s on one H200.", "HSE06-D3(BJ) single point in our DFT code, with a search for lower electronic states (115 atoms): 547 s on 16 vCPUs (AMD EPYC).", "ωB97M-V single point in our DFT code, with a search for lower electronic states (115 atoms): 2,744 s on 16 vCPUs (AMD EPYC)."]}